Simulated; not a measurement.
{"formula": "Mo3S4", "space_group": "R-3", "property": "shifts of the vibrations at Γ with pressure", "method": {"name": "harmonic modes at Γ, from force constants by perturbation theory in r²SCAN, in cells with 2% less and more volume, with the shape and atoms relaxed", "program": "The DFT code, with our own scripts for the modes and their slopes", "known_error": "In our only test on a metal, Sb, the slope was nearly twice the measured one, while in 14 insulators without moments, half of 62 measured slopes, all under 10 cm⁻¹ per GPa, were met within 0.4."}, "notes": ["A Grüneisen parameter is −d ln ν/d ln V, and a slope is that times the frequency over the bulk modulus, both at zero pressure and 0 K.", "In our tests, two codes' Grüneisen parameters differed by up to 0.15 for lines above 170 cm⁻¹, and mostly by up to 0.4 for those from 90 to 150, and none under 90 was compared. For a line near 90 cm⁻¹ that pressure softens fast, they were −5.9 and −4.4.", "In our tests on 20 non-magnetic metals in r²SCAN, 1.5 times the k-points along each axis changed the highest line's Grüneisen parameter by 3% or less in 18, and by 10 and 14% in the other two.", "The k-points can move a metal's low modes far: in our tests a denser mesh raised one by half in one metal, and made a large imaginary one real in another."], "caution": "Some of these results are doubtful; see the notes after them.", "structure": {"cell": {"a": 9.243, "c": 10.955}, "sites": [["Mo", "18f", 0.0137, 0.1743, 0.3896], ["S", "6c", 0, 0, 0.2206], ["S", "18f", 0.019, 0.3785, 0.2476]], "relaxed_in": "r²SCAN", "starting_structure": "a measured one from the Crystallography Open Database"}, "values": {"highest_mode_slope_cm-1_per_GPa": 1.3, "highest_mode_gruneisen_parameter": 0.23, "least_gruneisen_parameter_of_modes_from_50_cm-1": 0.12, "modes": [{"frequency_cm-1": 102, "symmetry": "Eg", "allowed_in": "Raman", "gruneisen_parameter": 4.8, "slope_cm-1_per_GPa": 6.8, "kinetic_energy_and_motion": "Mo 73%, S 27%"}, {"frequency_cm-1": 127, "symmetry": "Ag", "allowed_in": "Raman", "gruneisen_parameter": 1.8, "slope_cm-1_per_GPa": 3.2, "kinetic_energy_and_motion": "Mo 62%, S 38%"}, {"frequency_cm-1": 134, "symmetry": "Eg", "allowed_in": "Raman", "gruneisen_parameter": 1.5, "slope_cm-1_per_GPa": 2.9, "kinetic_energy_and_motion": "Mo 68%, S 32%"}, {"frequency_cm-1": 145, "symmetry": "Eu", "allowed_in": "infrared", "gruneisen_parameter": 1.8, "slope_cm-1_per_GPa": 3.7, "kinetic_energy_and_motion": "Mo 64%, S 36%"}, {"frequency_cm-1": 161, "symmetry": "Au", "allowed_in": "infrared", "gruneisen_parameter": 0.9, "slope_cm-1_per_GPa": 2.1, "kinetic_energy_and_motion": "Mo 66%, S 34%"}, {"frequency_cm-1": 174, "symmetry": "Ag", "allowed_in": "Raman", "gruneisen_parameter": 1.45, "slope_cm-1_per_GPa": 3.5, "kinetic_energy_and_motion": "Mo 78%, S 22%"}, {"frequency_cm-1": 185, "symmetry": "Eg", "allowed_in": "Raman", "gruneisen_parameter": 0.91, "slope_cm-1_per_GPa": 2.3, "kinetic_energy_and_motion": "Mo 53%, S 47%"}, {"frequency_cm-1": 201, "symmetry": "Eu", "allowed_in": "infrared", "gruneisen_parameter": 1.06, "slope_cm-1_per_GPa": 3.0, "kinetic_energy_and_motion": "Mo 84%, S 16%"}, {"frequency_cm-1": 223, "symmetry": "Ag", "allowed_in": "Raman", "gruneisen_parameter": 2.23, "slope_cm-1_per_GPa": 6.9, "kinetic_energy_and_motion": "Mo 88%"}, {"frequency_cm-1": 224, "symmetry": "Au", "allowed_in": "infrared", "gruneisen_parameter": 1.33, "slope_cm-1_per_GPa": 4.1, "kinetic_energy_and_motion": "Mo 85%, S 15%"}, {"frequency_cm-1": 261, "symmetry": "Eu", "allowed_in": "infrared", "gruneisen_parameter": 0.99, "slope_cm-1_per_GPa": 3.6, "kinetic_energy_and_motion": "S 90%"}, {"frequency_cm-1": 264, "symmetry": "Eg", "allowed_in": "Raman", "gruneisen_parameter": 0.62, "slope_cm-1_per_GPa": 2.3, "kinetic_energy_and_motion": "S 72%, Mo 28%"}, {"frequency_cm-1": 285, "symmetry": "Eu", "allowed_in": "infrared", "gruneisen_parameter": 0.59, "slope_cm-1_per_GPa": 2.4, "kinetic_energy_and_motion": "S 73%, Mo 27%"}, {"frequency_cm-1": 285, "symmetry": "Ag", "allowed_in": "Raman", "gruneisen_parameter": 1.04, "slope_cm-1_per_GPa": 4.1, "kinetic_energy_and_motion": "S 71%, Mo 29%"}, {"frequency_cm-1": 293, "symmetry": "Au", "allowed_in": "infrared", "gruneisen_parameter": 0.84, "slope_cm-1_per_GPa": 3.4, "kinetic_energy_and_motion": "S 66%, Mo 34%"}, {"frequency_cm-1": 297, "symmetry": "Eg", "allowed_in": "Raman", "gruneisen_parameter": 0.84, "slope_cm-1_per_GPa": 3.5, "kinetic_energy_and_motion": "S 62%, Mo 38%"}, {"frequency_cm-1": 308, "symmetry": "Ag", "allowed_in": "Raman", "gruneisen_parameter": 0.4, "slope_cm-1_per_GPa": 1.7, "kinetic_energy_and_motion": "S 88%; stretches Mo–S"}, {"frequency_cm-1": 325, "symmetry": "Au", "allowed_in": "infrared", "gruneisen_parameter": 0.31, "slope_cm-1_per_GPa": 1.4, "kinetic_energy_and_motion": "S 89%; stretches Mo–S"}, {"frequency_cm-1": 327, "symmetry": "Eg", "allowed_in": "Raman", "gruneisen_parameter": 0.67, "slope_cm-1_per_GPa": 3.0, "kinetic_energy_and_motion": "S 74%, Mo 26%; stretches Mo–S"}, {"frequency_cm-1": 334, "symmetry": "Eu", "allowed_in": "infrared", "gruneisen_parameter": 0.92, "slope_cm-1_per_GPa": 4.3, "kinetic_energy_and_motion": "S 65%, Mo 35%; stretches Mo–S"}, {"frequency_cm-1": 367, "symmetry": "Au", "allowed_in": "infrared", "gruneisen_parameter": 1.54, "slope_cm-1_per_GPa": 7.9, "kinetic_energy_and_motion": "S 90%; stretches Mo–S"}, {"frequency_cm-1": 381, "symmetry": "Eg", "allowed_in": "Raman", "gruneisen_parameter": 1.35, "slope_cm-1_per_GPa": 7.1, "kinetic_energy_and_motion": "S 86%; stretches Mo–S"}, {"frequency_cm-1": 388, "symmetry": "Eu", "allowed_in": "infrared", "gruneisen_parameter": 1.18, "slope_cm-1_per_GPa": 6.4, "kinetic_energy_and_motion": "S 89%; stretches Mo–S"}, {"frequency_cm-1": 392, "symmetry": "Ag", "allowed_in": "Raman", "gruneisen_parameter": 0.99, "slope_cm-1_per_GPa": 5.4, "kinetic_energy_and_motion": "S 80%, Mo 20%; stretches Mo–S"}, {"frequency_cm-1": 405, "symmetry": "Au", "allowed_in": "infrared", "gruneisen_parameter": 0.12, "slope_cm-1_per_GPa": 0.7, "kinetic_energy_and_motion": "S 76%, Mo 24%; stretches Mo–S"}, {"frequency_cm-1": 406, "symmetry": "Ag", "allowed_in": "Raman", "gruneisen_parameter": 0.23, "slope_cm-1_per_GPa": 1.3, "kinetic_energy_and_motion": "S 90%; stretches Mo–S"}], "bulk_modulus_GPa": 72, "percent_change_of_axes_for_1_percent_of_volume": {"a": 0.34, "c": 0.33}}, "ground_state": {"method": "r²SCAN", "program": "dft", "energy_above_hull_meV_per_atom": 51, "magnetic_order": "none"}, "notes_on_the_results": {"notes": ["If it's really a metal, free electrons largely hide the infrared lines.", "A separate calculation of its harmonic spectrum, by frozen waves, found no imaginary mode at its own wavevectors."]}, "run_times": {"this_property": ["r²SCAN relaxation in a fixed cell, 5 runs (14 atoms, 324 k-points): from 16 s to 25 s (both of those: 4 steps) on 16 vCPUs (AMD EPYC), summing to 1.8 min.", "r²SCAN DFPT Γ-point phonons with their ground state, 3 runs (14 atoms, 324 k-points): 13 to 21 min each on 16 vCPUs (AMD EPYC), summing to 50 min.", "Together these used 14 vCPU-hours."]}}